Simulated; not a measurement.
{"formula": "YB2", "space_group": "P6/mmm", "property": "surface energy and work function", "of": {"face": "(1 0 -1 0)", "terminations": ["Y, with B at 0.95 Å beneath it as cut", "B, with B at 0.95 Å beneath it as cut"]}, "method": {"name": "r²SCAN on a slab", "program": "dft", "known_error": "In our r²SCAN tests, work functions were 0.2 eV too low on average and up to 0.7 (37 faces of 16 crystals), and five elements' mean surface energies within 21% of measurement; compounds' are untested."}, "notes": ["The surface stress is rough: in our test on one face of a metal, it went from 0.8 to 1.9 N/m with the mesh and the thickness.", "The cut breaks 47.0 Y–B (2.71 Å), 15.7 Y–Y (3.30 Å) and 7.8 B–B (1.90 Å) bonds per nm², for the two new faces together.", "The slab's two sides differ, so its energy and stress are their means, and any pair of numbers is in the order of the terminations.", "The slab is bare and stoichiometric. A learned potential (PET-OMat) chose its cut and starting positions, from which r²SCAN relaxed it, with its middle held. A reconstruction may have been missed, and no other thickness was tried."], "structure": {"cell": {"a": 3.299, "c": 3.866}, "sites": [["Y", "1a", 0, 0, 0], ["B", "2d", "1/3", "2/3", 0.5]], "relaxed_in": "r²SCAN", "starting_structure": "a measured one from the Crystallography Open Database", "slab": {"atoms": 15, "thickness_A": 14.3, "surface_cell": {"a": 3.3, "b": 3.87, "gamma": 90.0}}}, "values": {"mean_surface_energy_J_per_m2": 2.5, "work_function_eV": [2.8, 4.91], "mean_tensile_surface_stress_averaged_over_directions_N_per_m": 1.6, "outer_atoms_move_out_from_slab_middle_A": [{"Y": 0.0}, {"B": -0.43}]}, "ground_state": {"method": "r²SCAN", "program": "dft", "energy_above_hull_meV_per_atom": 0, "magnetic_order": "none"}, "notes_on_the_results": {"notes": ["Another cut of this face gives 2.37 J/m²."]}, "run_times": {"this_property": ["The learned potential PET-OMat, first guess at the structure, which DFT may not use (3 atoms): 10 s on 4 vCPUs (AMD EPYC).", "The learned potential PET-OMat, screening and relaxations of candidate slabs, 3 runs (at most 112 atoms): from 20 s (1 face) to 78 s (12 faces) on 16 vCPUs (AMD EPYC), summing to 2.0 min.", "r²SCAN relaxation in a fixed cell, 4 runs (cell with vacuum): from 40 s (24 atoms, 77 k-points, 4 steps) to 87 s (30 atoms, 55 k-points, 5 steps) on 16 vCPUs, summing to 4.6 min.", "r²SCAN single point, 5 runs: from 5 s (6 atoms, 2,890 k-points) to 34 s (30 atoms, 119 k-points, cell with vacuum) on 16 vCPUs (AMD EPYC), summing to 1.9 min.", "r²SCAN single point, 3 runs: from 11 s (3 atoms, 5,474 k-points) to 32 s (3 atoms, 8,381 k-points) on 4 vCPUs (AMD EPYC), summing to 59 s.", "Together these used 2.4 vCPU-hours.", "These runs were for 4 cuts of its faces together."]}}